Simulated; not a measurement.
{"formula": "La2AgF8", "space_group": "C2/m", "property": "surface energy and band edges", "of": {"face": "(1 0 0)", "termination": "2 F, with F at 0.43 Å beneath it as cut"}, "method": {"name": "r²SCAN on a slab", "program": "dft"}, "notes": ["The cut breaks 8.0 La–F (2.49 Å) bonds per nm², for the two new faces together.", "The slab is bare and stoichiometric. A learned potential (PET-OMat) chose its cut and starting positions, from which r²SCAN relaxed it, with its middle held.", "The remaining notes are on the crystal's structure and ground state.", "r²SCAN can choose the wrong magnetic order, or give one to a crystal that really has none."], "caution": "The crystal's structure or ground state is in some doubt; see the notes after the results.", "structure": {"cell": {"a": 7.556, "b": 11.326, "c": 4.42, "beta": 105.64}, "sites": [["Ag", "2a", 0, 0, 0], ["La", "4g", 0, 0.3295, 0], ["F", "4h", 0, 0.2596, 0.5], ["F", "4i", 0.3725, 0, 0.7184], ["F", "8j", 0.1872, 0.1393, 0.0702]], "relaxed_in": "r²SCAN", "starting_structure": "a calculated one from the Alexandria database", "slab": {"atoms": 110, "thickness_A": 18.2, "surface_cell": {"a": 4.42, "b": 22.65, "gamma": 90.0}}}, "values": {"surface_energy_J_per_m2": null, "ionisation_energy_eV": null, "electron_affinity_eV": null}, "ground_state": {"method": "r²SCAN", "program": "dft", "energy_above_hull_meV_per_atom": 113, "magnetic_order": "antiferromagnetic"}, "notes_on_the_results": {"notes": ["The slab, or the cell that it's set against, may not have kept the crystal's state of spins and orbitals, since the slab has under a quarter of that cell's gap. More than 3.5 Å below the face, neighbouring atoms move 0.5 Å against each other as the slab relaxes, so it may no longer be a piece of this crystal. So its figures are unreliable, and none is given as a value.", "The remaining notes are on the crystal's structure and ground state.", "Without a U, the gap in r²SCAN of a compound with moments on an open d shell can be several times too narrow."], "on_the_method": {"known_error": "None applies, since it gives no value."}}, "run_times": {"this_property": ["The learned potential PET-OMat, first guess at the structure, which DFT may not use (22 atoms): 8 s on 4 vCPUs (AMD EPYC).", "The learned potential PET-OMat, screening and relaxations of candidate slabs, 4 runs: from 75 s (at most 96 atoms, 1 face) to 5.8 min (at most 96 atoms, 11 faces) on 16 vCPUs, summing to 12 min.", "r²SCAN relaxation in a fixed cell, 6 runs (spin-polarised, cell with vacuum): from 22 s (22 atoms, 12 k-points, 8 steps) to 3.4 min (110 atoms, 5 k-points, 15 steps) on 16 vCPUs, summing to 8.9 min.", "r²SCAN single point, 13 runs (spin-polarised): from 10 s (22 atoms, 30 k-points) to 4.0 min (110 atoms, 14 k-points, cell with vacuum) on 16 vCPUs, summing to 11 min.", "r²SCAN single point with band energies, 4 runs (spin-polarised): from 6 s (22 atoms, 24 k-points, bands at 1 k-point) to 7.8 min (110 atoms, 14 k-points, bands at 16 k-points, cell with vacuum) on 16 vCPUs, summing to 13 min.", "HSE06 single point with band energies (22 atoms, 24 k-points, bands at 4 k-points, spin-polarised): 1.8 min on 16 vCPUs (AMD EPYC).", "HSE06 single point, 2 runs (spin-polarised, cell with vacuum): 1.9 min (22 atoms, 12 k-points) and 3.6 min (44 atoms, 3 k-points) on 16 vCPUs (Intel Xeon).", "Together these used 14 vCPU-hours.", "These runs were for 3 cuts of its faces together."]}}